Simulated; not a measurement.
{"material": "PdTe on ZnO(0001)", "family": "contacts to zinc oxide and gallium oxide", "design": {"semiconductor": "ZnO", "face": "(0001)", "contact": "PdTe"}, "name": "PdTe on ZnO(0001)", "semiconductor": "ZnO", "semiconductor_face": "(0001)", "contact": "PdTe", "contact_structure": "relaxed from COD 1538227", "contact_space_group": "P6_3/mmc", "spin": "none, so any magnetic order is left out", "terminating_element": null, "segregated_element": null, "method": "Periodic cells of alternating semiconductor and contact, each with two interfaces and its own orientation of the contact, which takes the strain. The learned potential PET-MAD chose each cell's endings and arrangement. Our DFT code then relaxed all but the semiconductor's middle in r²SCAN (PAW, 480 eV). A barrier joins r²SCAN's Fermi level to the bulk's HSE06 band edges through the electrostatic potential in that middle, with spin–orbit coupling in the valence edge. It is the named face's, and the interface energy is the mean of that face's and the opposite one's. The interface energy is against the bulk semiconductor and the strained contact, whose strain energy is the learned potential's, at the chemical potentials given, which are in the middle of any range that is left free, and against the pure element for any added atoms. That with no reservoir has each cell at the potentials that favour it least, of those that the two crystals allow. A relaxation has settled once its forces are under 0.12 eV/Å and the next step promises under 0.03 eV, or once they are under 0.35 eV/Å and two steps have gained under 0.03 eV.", "check_against_measurements": {"summary": "This method failed its comparison with measurements on such contacts. Against published electron barriers of 28 contacts on ZnO and β-Ga₂O₃, it was 0.57 eV off (root mean square), and 0.28 eV too low on average. The difference between two contacts was 0.75 eV off, which is worse than the 0.25 eV of predicting none, as it makes barriers vary with the metal far more than measured ones do. Compounds and interface energies are unchecked. That comparison came before the search was made to favour stoichiometric faces, and a rerun of most of its cases was still worse than predicting none. The calculated gaps of ZnO and β-Ga₂O₃ are only 2.50 and 4.19 eV, against a measured 3.35 (as quoted in Allen's thesis, University of Canterbury, 2008) and 4.88 (as quoted by Mock et al., Physical Review B 96, 245205, 2017), so hole barriers are probably too low. So these values are this method's, and aren't known to be a real contact's.", "properties": {}}, "notes": ["on this polar face the barrier is rough, as the potential's slope in the semiconductor's middle is followed in a straight line to the face", "every interface is clean and at 0 K; the search lets the outer 3 to 4 Å of each crystal mix, which for a reactive metal can take up most or all of the contact, as that may be only 11 Å thick", "the search is short and can miss the lowest arrangement, and the barriers have no image lowering or band bending", "the k-mesh is shifted to leave out the zone's centre, so states at a band's very edge aren't sampled; a negative barrier means that the Fermi level lies in the band, and its size is rough", "VASP supplied the band edges' small steps from the k-mesh to the true extrema, and the spin–orbit shift", "in choosing the cells, any more or less O than a stoichiometric face has was priced at whichever end of the semiconductor's range of chemical potentials favours it least", "the search could add or remove outer atoms, so the element that meets the contact needn't be the one that usually ends this face"], "caution": "Some of these results are doubtful; see the notes after them.", "electron_barrier_eV": -0.38, "hole_barrier_eV": 2.88, "hse06_band_gap_eV": 2.5, "interface_energy_J_per_m2": 1.21, "interface_energy_with_no_reservoir_J_per_m2": 1.32, "values_are": "means over the cells", "cells_without_a_result": 0, "barrier_standard_error_eV": 0.19, "barrier_standard_error_is": "from the 0.27 eV by which such a contact's cells usually scatter", "chemical_potentials_against_the_elements_eV": {"Zn": -1.64, "O": -1.64, "Pd": -0.36, "Te": -0.36}, "cells": [{"contact_face": "(0001)", "contact_strains_percent": [2.4, 2.4], "area_angstrom2": 63.6, "formula": "O63Pd20Te24Zn63", "electron_barrier_eV": -0.27, "hole_barrier_eV": 2.76, "interface_energy_J_per_m2": 1.11, "rough_electron_barrier_at_the_opposite_face_eV": 1.17, "k_mesh": [4, 4, 1], "largest_force_eV_per_angstrom": 0.064, "relaxation_settled": true, "thickest_mixed_layer_angstrom": 0.0, "contact_atoms": 44, "contact_atoms_over_3.6_angstrom_from_the_semiconductors": 36, "structure_from_the_learned_potential": {"lattice_angstrom": [[-1.619, 8.415, 0.0], [-6.478, -5.61, 0.0], [1.741, 4.734, 39.865]], "species": ["Te", "Te", "Te", "Te", "Pd", "Pd", "Pd", "Pd", "Te", "Te", "Te", "Te", "O", "O", "O", "O", "O", "O", "O", "Zn", "Zn", "Zn", "Zn", "Zn", "Zn", "Zn", "O", "O", "O", "O", "O", "O", "O", "Zn", "Zn", "Zn", "Zn", "Zn", "Zn", "Zn", "O", "O", "O", "O", "O", "O", "O", "Zn", "Zn", "Zn", "Zn", "Zn", "Zn", "Zn", "O", "O", "O", "O", "O", "O", "O", "Zn", "Zn", "Zn", "Zn", "Zn", "Zn", "Zn", "O", "O", "O", "O", "O", "O", "O", "Zn", "Zn", "Zn", "Zn", "Zn", "Zn", "Zn", "O", "O", "O", "O", "O", "O", "O", "Zn", "Zn", "Zn", "Zn", "Zn", "Zn", "Zn", "O", "O", "O", "O", "O", "O", "O", "Zn", "Zn", "Zn", "Zn", "Zn", "Zn", "Zn", "O", "O", "O", "O", "O", "O", "O", "Zn", "Zn", "Zn", "Zn", "Zn", "Zn", "Zn", "O", "O", "O", "Zn", "O", "O", "O", "Zn", "O", "Zn", "Zn", "Zn", "Zn", "Zn", "Te", "Te", "Te", "Te", "Pd", "Pd", "Pd", "Pd", "Te", "Te", "Te", "Te", "Pd", "Pd", "Pd", "Pd", "Te", "Te", "Te", "Te", "Pd", "Pd", "Pd", "Pd", "Te", "Te", "Te", "Te", "Pd", "Pd", "Pd", "Pd"], "cartesian_positions_angstrom": [[-7.355, 1.407, -15.597], [-6.4, -2.777, -15.602], [-4.023, 4.099, -15.602], [-3.227, -0.018, -15.401], [-0.78, 0.498, -14.168], [-4.017, -2.387, -14.168], [-4.895, 1.85, -14.162], [-1.614, 4.664, -14.126], [-6.468, 3.727, -13.043], [-3.285, 6.398, -12.866], [-5.759, -0.375, -12.861], [-2.275, 2.359, -12.862], [-1.647, 2.778, -10.862], [-6.439, -0.005, -10.864], [-3.25, 5.649, -10.862], [-3.24, 0.002, -10.622], [-1.616, 8.382, -10.604], [-4.892, -2.79, -10.604], [-4.832, 2.829, -10.602], [-1.618, 4.677, -10.229], [-6.442, -3.79, -10.138], [-6.453, 1.925, -10.139], [-4.921, 4.672, -10.137], [-1.626, -0.827, -10.051], [-4.765, -0.982, -10.048], [-3.329, 1.814, -10.051], [-1.619, 4.677, -8.265], [-6.498, -3.728, -8.128], [-6.476, 1.849, -8.128], [-4.874, -0.92, -8.076], [-3.22, 1.879, -8.077], [-1.623, -0.953, -8.078], [-4.84, 4.69, -8.127], [-4.867, 2.813, -7.53], [-4.861, -2.814, -7.529], [0.009, 0.004, -7.53], [-3.225, 5.592, -7.512], [-3.239, 0.002, -7.481], [-6.502, -0.001, -7.51], [-1.611, 2.828, -7.512], [-4.859, -2.806, -5.533], [-6.489, -0.002, -5.532], [-3.239, 0.002, -5.502], [-4.861, 2.808, -5.534], [0.002, 0.003, -5.534], [-1.617, 2.818, -5.533], [-3.231, 5.603, -5.533], [-6.477, -3.741, -4.915], [-1.62, 4.675, -4.897], [-4.864, -0.939, -4.915], [-6.477, 1.872, -4.915], [-1.613, -0.937, -4.915], [-3.241, 1.878, -4.915], [-4.861, 4.675, -4.915], [-6.478, -3.74, -2.929], [-1.619, 4.675, -2.929], [-4.858, -0.935, -2.929], [-6.478, 1.87, -2.929], [-1.619, -0.935, -2.929], [-3.239, 1.87, -2.929], [-4.858, 4.675, -2.929], [-4.858, -2.805, -2.296], [-6.478, 0.0, -2.296], [-3.239, 0.0, -2.296], [-4.858, 2.805, -2.296], [0.0, 0.0, -2.296], [-1.619, 2.805, -2.296], [-3.239, 5.61, -2.296], [-4.858, -2.805, -0.316], [-6.478, 0.0, -0.316], [-3.239, 0.0, -0.316], [-4.858, 2.805, -0.316], [0.0, 0.0, -0.316], [-1.619, 2.805, -0.316], [-3.239, 5.61, -0.316], [-6.478, -3.74, 0.316], [-1.619, 4.675, 0.316], [-4.858, -0.935, 0.316], [-6.478, 1.87, 0.316], [-1.619, -0.935, 0.316], [-3.239, 1.87, 0.316], [-4.858, 4.675, 0.316], [-6.478, -3.74, 2.296], [-1.619, 4.675, 2.296], [-4.858, -0.935, 2.296], [-6.478, 1.87, 2.296], [-1.619, -0.935, 2.296], [-3.239, 1.87, 2.296], [-4.858, 4.675, 2.296], [-4.858, -2.805, 2.929], [-6.478, 0.0, 2.929], [-3.239, 0.0, 2.929], [-4.858, 2.805, 2.929], [0.0, 0.0, 2.929], [-1.619, 2.805, 2.929], [-3.239, 5.61, 2.929], [-4.862, -2.804, 4.92], [-6.478, -0.011, 4.92], [-3.239, -0.001, 4.917], [-4.854, 2.807, 4.92], [0.0, -0.005, 4.919], [-1.626, 2.81, 4.92], [-3.229, 5.612, 4.92], [-6.486, -3.742, 5.507], [-1.62, 4.672, 5.542], [-4.855, -0.934, 5.526], [-6.473, 1.86, 5.505], [-1.624, -0.935, 5.525], [-3.237, 1.864, 5.524], [-4.854, 4.682, 5.507], [-4.852, 4.704, 7.503], [-6.452, 1.847, 7.5], [-1.619, 4.671, 7.552], [-1.626, -0.929, 7.523], [-3.24, 1.854, 7.523], [-4.843, -0.936, 7.524], [-6.504, -3.753, 7.502], [-4.884, -2.817, 8.073], [-1.633, 2.791, 8.131], [-3.236, -0.004, 8.152], [-1.597, 8.394, 8.068], [-6.461, -0.012, 8.127], [-4.852, 2.829, 8.065], [-3.238, 5.624, 8.131], [-4.966, -2.844, 10.06], [-1.675, 2.774, 10.145], [-8.012, 2.725, 10.051], [-6.534, -3.815, 10.721], [-6.427, -0.04, 10.14], [-3.237, -0.005, 10.181], [-4.834, 2.914, 10.047], [-4.836, -1.008, 10.762], [-3.227, 5.669, 10.146], [-3.312, 1.882, 10.773], [-6.39, 1.852, 10.712], [-1.618, 4.669, 10.708], [-1.568, -0.884, 10.775], [-4.887, 4.753, 10.712], [-5.035, 1.743, 13.072], [-3.836, -2.455, 13.095], [-0.809, 0.68, 13.094], [-1.594, 4.652, 13.338], [-2.523, 2.345, 14.374], [-5.609, -0.572, 14.376], [-6.46, 3.729, 14.419], [-3.15, 6.591, 14.388], [-3.184, 0.006, 15.76], [-3.991, 4.169, 15.894], [-6.34, -2.789, 15.926], [-7.253, 1.443, 15.885], [-2.32, 2.352, 17.212], [-5.549, -0.448, 17.222], [-3.148, 6.575, 17.229], [-6.374, 3.749, 17.258], [-1.507, 4.698, 18.66], [-4.748, 1.888, 18.62], [-0.708, 0.492, 18.632], [-3.932, -2.315, 18.647], [-2.314, 2.372, 20.039], [-5.56, -0.442, 20.044], [-3.119, 6.568, 20.047], [-6.362, 3.767, 20.068], [-6.356, -2.777, 21.473], [-3.115, 0.029, 21.414], [-7.158, 1.43, 21.465], [-3.92, 4.238, 21.471], [-2.292, 2.348, 22.843], [-5.525, -0.435, 22.844], [-3.113, 6.576, 22.847], [-6.343, 3.768, 22.87]]}, "structure_relaxed_in_r2scan": {"lattice_angstrom": [[-1.619, 8.415, 0.0], [-6.478, -5.61, 0.0], [1.747, 4.714, 39.854]], "species": ["Te", "Te", "Te", "Te", "Pd", "Pd", "Pd", "Pd", "Te", "Te", "Te", "Te", "O", "O", "O", "O", "O", "O", "O", "Zn", "Zn", "Zn", "Zn", "Zn", "Zn", "Zn", "O", "O", "O", "O", "O", "O", "O", "Zn", "Zn", "Zn", "Zn", "Zn", "Zn", "Zn", "O", "O", "O", "O", "O", "O", "O", "Zn", "Zn", "Zn", "Zn", "Zn", "Zn", "Zn", "O", "O", "O", "O", "O", "O", "O", "Zn", "Zn", "Zn", "Zn", "Zn", "Zn", "Zn", "O", "O", "O", "O", "O", "O", "O", "Zn", "Zn", "Zn", "Zn", "Zn", "Zn", "Zn", "O", "O", "O", "O", "O", "O", "O", "Zn", "Zn", "Zn", "Zn", "Zn", "Zn", "Zn", "O", "O", "O", "O", "O", "O", "O", "Zn", "Zn", "Zn", "Zn", "Zn", "Zn", "Zn", "O", "O", "O", "O", "O", "O", "O", "Zn", "Zn", "Zn", "Zn", "Zn", "Zn", "Zn", "O", "O", "O", "Zn", "O", "O", "O", "Zn", "O", "Zn", "Zn", "Zn", "Zn", "Zn", "Te", "Te", "Te", "Te", "Pd", "Pd", "Pd", "Pd", "Te", "Te", "Te", "Te", "Pd", "Pd", "Pd", "Pd", "Te", "Te", "Te", "Te", "Pd", "Pd", "Pd", "Pd", "Te", "Te", "Te", "Te", "Pd", "Pd", "Pd", "Pd"], "cartesian_positions_angstrom": [[-7.388, 1.415, -15.578], [-6.402, -2.729, -15.597], [-3.998, 4.089, -15.575], [-3.227, -0.017, -15.374], [-0.776, 0.5, -14.145], [-4.0, -2.384, -14.158], [-4.904, 1.856, -14.151], [-1.611, 4.67, -14.102], [-6.462, 3.747, -13.064], [-3.266, 6.397, -12.858], [-5.771, -0.344, -12.859], [-2.26, 2.375, -12.863], [-1.658, 2.765, -10.874], [-6.434, -0.021, -10.875], [-3.248, 5.653, -10.873], [-3.24, -0.004, -10.635], [-1.618, 8.375, -10.597], [-4.892, -2.791, -10.603], [-4.83, 2.823, -10.597], [-1.621, 4.669, -10.237], [-6.441, -3.794, -10.142], [-6.453, 1.921, -10.142], [-4.919, 4.669, -10.142], [-1.629, -0.824, -10.035], [-4.756, -0.988, -10.034], [-3.336, 1.802, -10.036], [-1.62, 4.673, -8.273], [-6.498, -3.73, -8.13], [-6.476, 1.845, -8.129], [-4.873, -0.921, -8.068], [-3.22, 1.874, -8.068], [-1.626, -0.955, -8.067], [-4.84, 4.688, -8.13], [-4.868, 2.812, -7.533], [-4.86, -2.818, -7.531], [0.011, 0.004, -7.533], [-3.224, 5.586, -7.512], [-3.24, -0.0, -7.471], [-6.505, -0.003, -7.512], [-1.608, 2.827, -7.512], [-4.858, -2.808, -5.533], [-6.49, -0.004, -5.531], [-3.239, -0.0, -5.492], [-4.861, 2.807, -5.534], [0.003, 0.001, -5.534], [-1.616, 2.817, -5.532], [-3.23, 5.6, -5.532], [-6.477, -3.742, -4.919], [-1.619, 4.674, -4.898], [-4.866, -0.941, -4.918], [-6.477, 1.872, -4.919], [-1.61, -0.939, -4.918], [-3.24, 1.879, -4.918], [-4.86, 4.674, -4.919], [-6.478, -3.74, -2.929], [-1.619, 4.675, -2.929], [-4.858, -0.935, -2.929], [-6.478, 1.87, -2.929], [-1.619, -0.935, -2.929], [-3.239, 1.87, -2.929], [-4.858, 4.675, -2.929], [-4.858, -2.805, -2.296], [-6.478, 0.0, -2.296], [-3.239, 0.0, -2.296], [-4.858, 2.805, -2.296], [0.0, 0.0, -2.296], [-1.619, 2.805, -2.296], [-3.239, 5.61, -2.296], [-4.858, -2.805, -0.316], [-6.478, 0.0, -0.316], [-3.239, 0.0, -0.316], [-4.858, 2.805, -0.316], [0.0, 0.0, -0.316], [-1.619, 2.805, -0.316], [-3.239, 5.61, -0.316], [-6.478, -3.74, 0.316], [-1.619, 4.675, 0.316], [-4.858, -0.935, 0.316], [-6.478, 1.87, 0.316], [-1.619, -0.935, 0.316], [-3.239, 1.87, 0.316], [-4.858, 4.675, 0.316], [-6.478, -3.74, 2.296], [-1.619, 4.675, 2.296], [-4.858, -0.935, 2.296], [-6.478, 1.87, 2.296], [-1.619, -0.935, 2.296], [-3.239, 1.87, 2.296], [-4.858, 4.675, 2.296], [-4.858, -2.805, 2.929], [-6.478, 0.0, 2.929], [-3.239, 0.0, 2.929], [-4.858, 2.805, 2.929], [0.0, 0.0, 2.929], [-1.619, 2.805, 2.929], [-3.239, 5.61, 2.929], [-4.86, -2.804, 4.912], [-6.477, -0.011, 4.912], [-3.237, -0.002, 4.909], [-4.853, 2.807, 4.912], [0.002, -0.006, 4.912], [-1.625, 2.809, 4.913], [-3.228, 5.612, 4.912], [-6.485, -3.742, 5.511], [-1.618, 4.674, 5.546], [-4.853, -0.933, 5.531], [-6.471, 1.861, 5.511], [-1.623, -0.935, 5.53], [-3.236, 1.864, 5.53], [-4.852, 4.682, 5.512], [-4.85, 4.704, 7.494], [-6.45, 1.85, 7.492], [-1.615, 4.674, 7.538], [-1.626, -0.927, 7.514], [-3.24, 1.854, 7.514], [-4.842, -0.934, 7.515], [-6.502, -3.753, 7.493], [-4.881, -2.816, 8.087], [-1.632, 2.794, 8.14], [-3.236, -0.002, 8.169], [-1.596, 8.394, 8.085], [-6.458, -0.009, 8.144], [-4.849, 2.83, 8.085], [-3.234, 5.626, 8.145], [-4.961, -2.843, 10.059], [-1.673, 2.783, 10.134], [-8.007, 2.724, 10.055], [-6.525, -3.805, 10.728], [-6.419, -0.038, 10.14], [-3.236, -0.001, 10.187], [-4.826, 2.919, 10.055], [-4.832, -1.009, 10.786], [-3.217, 5.672, 10.142], [-3.301, 1.887, 10.783], [-6.388, 1.859, 10.729], [-1.608, 4.673, 10.735], [-1.566, -0.881, 10.787], [-4.88, 4.756, 10.724], [-5.056, 1.738, 13.097], [-3.784, -2.446, 13.105], [-0.81, 0.738, 13.08], [-1.577, 4.654, 13.358], [-2.55, 2.355, 14.377], [-5.577, -0.607, 14.374], [-6.457, 3.734, 14.412], [-3.089, 6.656, 14.362], [-3.171, -0.014, 15.801], [-4.026, 4.114, 15.933], [-6.323, -2.802, 15.95], [-7.274, 1.445, 15.909], [-2.391, 2.271, 17.239], [-5.566, -0.511, 17.237], [-3.173, 6.484, 17.214], [-6.41, 3.67, 17.286], [-1.542, 4.68, 18.615], [-4.774, 1.833, 18.629], [-0.731, 0.465, 18.619], [-3.935, -2.353, 18.649], [-2.292, 2.364, 20.044], [-5.558, -0.447, 20.041], [-3.139, 6.547, 20.044], [-6.411, 3.783, 20.076], [-6.357, -2.732, 21.492], [-3.094, 0.076, 21.472], [-7.157, 1.466, 21.486], [-3.928, 4.274, 21.482], [-2.287, 2.444, 22.842], [-5.494, -0.38, 22.842], [-3.133, 6.615, 22.846], [-6.336, 3.789, 22.863]]}}, {"contact_face": "(10-10)", "contact_strains_percent": [3.2, -2.3], "area_angstrom2": 72.7, "formula": "O72Pd23Te24Zn72", "electron_barrier_eV": -0.49, "hole_barrier_eV": 2.99, "interface_energy_J_per_m2": 1.31, "rough_electron_barrier_at_the_opposite_face_eV": 1.7, "k_mesh": [6, 2, 1], "largest_force_eV_per_angstrom": 0.092, "relaxation_settled": true, "thickest_mixed_layer_angstrom": 0.0, "contact_atoms": 47, "contact_atoms_over_3.6_angstrom_from_the_semiconductors": 34, "structure_from_the_learned_potential": {"lattice_angstrom": [[0.0, 5.61, 0.0], [-12.955, 0.0, 0.0], [5.07, -3.276, 38.41]], "species": ["Te", "Te", "Te", "Te", "Te", "Te", "Pd", "Pd", "Pd", "Pd", "Pd", "O", "O", "O", "O", "O", "O", "O", "O", "Zn", "Zn", "Zn", "Zn", "Zn", "Zn", "Zn", "Zn", "O", "O", "O", "O", "O", "O", "O", "O", "Zn", "Zn", "Zn", "Zn", "Zn", "Zn", "Zn", "Zn", "O", "O", "O", "O", "O", "O", "O", "O", "Zn", "Zn", "Zn", "Zn", "Zn", "Zn", "Zn", "Zn", "O", "O", "O", "O", "O", "O", "O", "O", "Zn", "Zn", "Zn", "Zn", "Zn", "Zn", "Zn", "Zn", "O", "O", "O", "O", "O", "O", "O", "O", "Zn", "Zn", "Zn", "Zn", "Zn", "Zn", "Zn", "Zn", "O", "O", "O", "O", "O", "O", "O", "O", "Zn", "Zn", "Zn", "Zn", "Zn", "Zn", "Zn", "Zn", "O", "O", "O", "O", "O", "O", "O", "O", "Zn", "Zn", "Zn", "Zn", "Zn", "Zn", "Zn", "Zn", "O", "O", "O", "O", "O", "O", "O", "O", "Zn", "Zn", "Zn", "Zn", "Zn", "Zn", "Zn", "Zn", "O", "O", "O", "O", "O", "O", "O", "O", "Zn", "Zn", "Zn", "Zn", "Zn", "Zn", "Zn", "Zn", "Te", "Te", "Te", "Te", "Te", "Te", "Pd", "Pd", "Pd", "Pd", "Pd", "Pd", "Te", "Te", "Te", "Te", "Te", "Te", "Pd", "Pd", "Pd", "Pd", "Pd", "Pd", "Te", "Te", "Te", "Te", "Te", "Te", "Pd", "Pd", "Pd", "Pd", "Pd", "Pd"], "cartesian_positions_angstrom": [[-6.047, 4.353, -14.962], [-1.689, 3.821, -14.882], [-10.221, 4.405, -14.936], [-12.491, 1.343, -13.652], [-3.839, 1.174, -13.597], [-8.113, 2.291, -12.862], [-1.704, 2.51, -12.717], [-9.552, 0.08, -12.781], [-6.541, 5.722, -12.817], [-5.465, 3.104, -12.801], [-10.732, 3.109, -12.79], [-4.912, 2.817, -10.726], [-11.281, 2.812, -10.719], [-1.63, 2.816, -10.626], [-6.485, 0.005, -10.676], [-9.691, -0.003, -10.66], [-12.943, 5.646, -10.692], [-8.096, 2.719, -10.751], [-3.253, 5.645, -10.689], [-8.082, 4.643, -10.127], [-1.618, 4.76, -10.212], [-12.932, 1.862, -10.137], [-11.394, 4.696, -10.164], [-3.275, 1.859, -10.12], [-4.799, 4.693, -10.154], [-9.769, 1.833, -10.019], [-6.423, 1.836, -10.021], [-8.093, 4.648, -8.148], [-12.94, 1.89, -8.13], [-11.323, 4.673, -8.143], [-3.256, 1.888, -8.12], [-4.87, 4.673, -8.137], [-1.619, 4.687, -8.153], [-9.709, 1.864, -8.077], [-6.485, 1.865, -8.075], [-3.232, 5.612, -7.551], [-12.96, 5.615, -7.557], [-8.098, 2.804, -7.466], [-1.619, 2.826, -7.555], [-9.719, 5.581, -7.508], [-6.475, 5.584, -7.503], [-11.35, 2.824, -7.496], [-4.849, 2.823, -7.49], [-9.713, -0.005, -5.527], [-11.336, 2.808, -5.515], [-6.48, -0.004, -5.525], [-8.096, 2.804, -5.5], [-3.239, 0.004, -5.545], [-4.86, 2.808, -5.512], [0.001, 0.004, -5.548], [-1.619, 2.81, -5.546], [-11.347, 4.681, -4.913], [-0.011, 1.868, -4.922], [-8.098, 4.676, -4.9], [-9.725, 1.864, -4.908], [-4.847, 4.682, -4.912], [-6.471, 1.864, -4.907], [-1.619, 4.677, -4.927], [-3.228, 1.869, -4.921], [-11.336, 4.675, -2.929], [0.0, 1.87, -2.929], [-8.097, 4.675, -2.929], [-9.716, 1.87, -2.929], [-4.858, 4.675, -2.929], [-6.478, 1.87, -2.929], [-1.619, 4.675, -2.929], [-3.239, 1.87, -2.929], [-9.716, 0.0, -2.296], [-11.336, 2.805, -2.296], [-6.478, 0.0, -2.296], [-8.097, 2.805, -2.296], [-3.239, 0.0, -2.296], [-4.858, 2.805, -2.296], [0.0, 0.0, -2.296], [-1.619, 2.805, -2.296], [-9.716, 0.0, -0.316], [-11.336, 2.805, -0.316], [-6.478, 0.0, -0.316], [-8.097, 2.805, -0.316], [-3.239, 0.0, -0.316], [-4.858, 2.805, -0.316], [0.0, 0.0, -0.316], [-1.619, 2.805, -0.316], [-11.336, 4.675, 0.316], [0.0, 1.87, 0.316], [-8.097, 4.675, 0.316], [-9.716, 1.87, 0.316], [-4.858, 4.675, 0.316], [-6.478, 1.87, 0.316], [-1.619, 4.675, 0.316], [-3.239, 1.87, 0.316], [-11.336, 4.675, 2.296], [0.0, 1.87, 2.296], [-8.097, 4.675, 2.296], [-9.716, 1.87, 2.296], [-4.858, 4.675, 2.296], [-6.478, 1.87, 2.296], [-1.619, 4.675, 2.296], [-3.239, 1.87, 2.296], [-9.716, 0.0, 2.929], [-11.336, 2.805, 2.929], [-6.478, 0.0, 2.929], [-8.097, 2.805, 2.929], [-3.239, 0.0, 2.929], [-4.858, 2.805, 2.929], [0.0, 0.0, 2.929], [-1.619, 2.805, 2.929], [-9.71, 0.009, 4.922], [-11.328, 2.806, 4.916], [-6.484, 0.008, 4.921], [-8.095, 2.808, 4.919], [-3.24, -0.001, 4.922], [-4.866, 2.791, 4.922], [-0.003, -0.004, 4.925], [-1.627, 2.799, 4.926], [-11.325, 4.674, 5.509], [0.008, 1.874, 5.499], [-8.098, 4.671, 5.525], [-9.71, 1.876, 5.528], [-4.868, 4.666, 5.489], [-6.49, 1.871, 5.542], [-1.625, 4.669, 5.514], [-3.249, 1.865, 5.528], [-12.932, 1.884, 7.5], [-9.71, 1.889, 7.528], [-3.254, 1.858, 7.544], [-6.503, 1.873, 7.55], [-4.869, 4.65, 7.479], [-8.092, 4.667, 7.523], [-1.634, 4.661, 7.527], [-11.32, 4.682, 7.507], [-3.278, -0.027, 8.081], [-6.466, -0.014, 8.095], [-9.701, 0.016, 8.092], [0.007, 0.006, 8.032], [-4.881, 2.81, 8.12], [-8.114, 2.818, 8.176], [-1.608, 2.774, 8.077], [-11.324, 2.82, 8.13], [-11.332, 2.873, 10.134], [-6.403, 5.575, 10.077], [-3.295, 5.534, 10.099], [-4.879, 2.806, 10.14], [-9.689, 0.036, 10.083], [-8.127, 2.858, 10.211], [-0.038, -0.004, 10.032], [-1.598, 2.756, 10.11], [-11.332, 4.736, 10.665], [-1.629, 4.646, 10.484], [-8.075, 4.752, 10.739], [-4.876, 4.638, 10.918], [-3.288, 1.833, 10.636], [-6.47, 1.858, 10.718], [-9.742, 1.877, 10.852], [-12.937, 1.85, 10.782], [-11.498, 0.892, 12.82], [-2.45, 1.304, 13.028], [-7.522, 0.927, 12.933], [-5.043, 4.207, 13.692], [-0.905, 3.736, 14.01], [-9.57, 3.706, 14.123], [-11.721, 2.313, 15.15], [-11.686, -0.509, 15.301], [-3.176, 2.624, 15.21], [-7.611, 2.34, 15.325], [-3.007, -0.228, 15.106], [-7.233, -0.507, 15.168], [-0.855, 0.902, 16.431], [-5.266, 1.248, 16.361], [-9.552, 0.801, 16.448], [-3.109, 3.951, 17.562], [-7.371, 3.814, 17.6], [-11.687, 3.6, 17.626], [-5.257, 2.55, 18.886], [-9.559, 2.199, 18.764], [-0.891, 2.4, 18.847], [-5.18, -0.262, 18.679], [-9.555, -0.602, 18.886], [-0.975, -0.423, 18.82], [-3.098, 1.178, 19.822], [-7.373, 0.929, 19.993], [-11.725, 0.798, 20.011], [-5.126, 3.95, 21.277], [-9.555, 3.444, 21.212], [-1.057, 3.876, 21.296], [-7.381, 2.251, 22.422], [-11.7, 2.183, 22.376], [-3.067, 2.938, 23.143], [-7.422, -0.575, 22.358], [-11.743, -0.654, 22.444], [-3.084, -0.074, 22.162]]}, "structure_relaxed_in_r2scan": {"lattice_angstrom": [[0.0, 5.61, 0.0], [-12.955, 0.0, 0.0], [5.068, -3.257, 38.387]], "species": ["Te", "Te", "Te", "Te", "Te", "Te", "Pd", "Pd", "Pd", "Pd", "Pd", "O", "O", "O", "O", "O", "O", "O", "O", "Zn", "Zn", "Zn", "Zn", "Zn", "Zn", "Zn", "Zn", "O", "O", "O", "O", "O", "O", "O", "O", "Zn", "Zn", "Zn", "Zn", "Zn", "Zn", "Zn", "Zn", "O", "O", "O", "O", "O", "O", "O", "O", "Zn", "Zn", "Zn", "Zn", "Zn", "Zn", "Zn", "Zn", "O", "O", "O", "O", "O", "O", "O", "O", "Zn", "Zn", "Zn", "Zn", "Zn", "Zn", "Zn", "Zn", "O", "O", "O", "O", "O", "O", "O", "O", "Zn", "Zn", "Zn", "Zn", "Zn", "Zn", "Zn", "Zn", "O", "O", "O", "O", "O", "O", "O", "O", "Zn", "Zn", "Zn", "Zn", "Zn", "Zn", "Zn", "Zn", "O", "O", "O", "O", "O", "O", "O", "O", "Zn", "Zn", "Zn", "Zn", "Zn", "Zn", "Zn", "Zn", "O", "O", "O", "O", "O", "O", "O", "O", "Zn", "Zn", "Zn", "Zn", "Zn", "Zn", "Zn", "Zn", "O", "O", "O", "O", "O", "O", "O", "O", "Zn", "Zn", "Zn", "Zn", "Zn", "Zn", "Zn", "Zn", "Te", "Te", "Te", "Te", "Te", "Te", "Pd", "Pd", "Pd", "Pd", "Pd", "Pd", "Te", "Te", "Te", "Te", "Te", "Te", "Pd", "Pd", "Pd", "Pd", "Pd", "Pd", "Te", "Te", "Te", "Te", "Te", "Te", "Pd", "Pd", "Pd", "Pd", "Pd", "Pd"], "cartesian_positions_angstrom": [[-6.028, 4.384, -14.946], [-1.67, 3.8, -14.895], [-10.232, 4.446, -14.926], [-12.481, 1.322, -13.674], [-3.829, 1.176, -13.606], [-8.116, 2.278, -12.898], [-1.677, 2.5, -12.711], [-9.597, 0.124, -12.769], [-6.513, 5.768, -12.809], [-5.439, 3.115, -12.807], [-10.763, 3.149, -12.793], [-4.913, 2.811, -10.717], [-11.286, 2.807, -10.715], [-1.63, 2.81, -10.617], [-6.478, -0.004, -10.666], [-9.705, -0.011, -10.647], [-12.947, 5.639, -10.683], [-8.099, 2.708, -10.775], [-3.252, 5.641, -10.686], [-8.086, 4.638, -10.141], [-1.621, 4.753, -10.212], [-12.933, 1.859, -10.136], [-11.402, 4.686, -10.156], [-3.274, 1.858, -10.12], [-4.795, 4.685, -10.152], [-9.768, 1.836, -10.018], [-6.43, 1.836, -10.021], [-8.094, 4.648, -8.156], [-12.94, 1.886, -8.121], [-11.323, 4.67, -8.13], [-3.258, 1.885, -8.112], [-4.871, 4.67, -8.128], [-1.621, 4.684, -8.142], [-9.707, 1.865, -8.072], [-6.489, 1.865, -8.074], [-3.232, 5.61, -7.553], [-12.962, 5.612, -7.56], [-8.098, 2.808, -7.467], [-1.62, 2.822, -7.558], [-9.716, 5.581, -7.514], [-6.476, 5.584, -7.51], [-11.35, 2.82, -7.497], [-4.849, 2.82, -7.493], [-9.712, -0.008, -5.525], [-11.335, 2.805, -5.509], [-6.482, -0.007, -5.523], [-8.098, 2.802, -5.497], [-3.241, 0.001, -5.538], [-4.861, 2.805, -5.506], [0.002, 0.001, -5.542], [-1.619, 2.808, -5.539], [-11.346, 4.68, -4.922], [-0.011, 1.867, -4.93], [-8.098, 4.675, -4.908], [-9.725, 1.861, -4.916], [-4.848, 4.68, -4.92], [-6.471, 1.861, -4.915], [-1.618, 4.676, -4.936], [-3.228, 1.868, -4.929], [-11.336, 4.675, -2.929], [0.0, 1.87, -2.929], [-8.097, 4.675, -2.929], [-9.716, 1.87, -2.929], [-4.858, 4.675, -2.929], [-6.478, 1.87, -2.929], [-1.619, 4.675, -2.929], [-3.239, 1.87, -2.929], [-9.716, 0.0, -2.296], [-11.336, 2.805, -2.296], [-6.478, 0.0, -2.296], [-8.097, 2.805, -2.296], [-3.239, 0.0, -2.296], [-4.858, 2.805, -2.296], [0.0, 0.0, -2.296], [-1.619, 2.805, -2.296], [-9.716, 0.0, -0.316], [-11.336, 2.805, -0.316], [-6.478, 0.0, -0.316], [-8.097, 2.805, -0.316], [-3.239, 0.0, -0.316], [-4.858, 2.805, -0.316], [0.0, 0.0, -0.316], [-1.619, 2.805, -0.316], [-11.336, 4.675, 0.316], [0.0, 1.87, 0.316], [-8.097, 4.675, 0.316], [-9.716, 1.87, 0.316], [-4.858, 4.675, 0.316], [-6.478, 1.87, 0.316], [-1.619, 4.675, 0.316], [-3.239, 1.87, 0.316], [-11.336, 4.675, 2.296], [0.0, 1.87, 2.296], [-8.097, 4.675, 2.296], [-9.716, 1.87, 2.296], [-4.858, 4.675, 2.296], [-6.478, 1.87, 2.296], [-1.619, 4.675, 2.296], [-3.239, 1.87, 2.296], [-9.716, 0.0, 2.929], [-11.336, 2.805, 2.929], [-6.478, 0.0, 2.929], [-8.097, 2.805, 2.929], [-3.239, 0.0, 2.929], [-4.858, 2.805, 2.929], [0.0, 0.0, 2.929], [-1.619, 2.805, 2.929], [-9.712, 0.007, 4.915], [-11.329, 2.805, 4.909], [-6.482, 0.005, 4.916], [-8.095, 2.805, 4.912], [-3.239, -0.002, 4.914], [-4.863, 2.788, 4.918], [-0.002, -0.005, 4.918], [-1.627, 2.794, 4.921], [-11.327, 4.673, 5.517], [0.009, 1.873, 5.512], [-8.098, 4.67, 5.53], [-9.711, 1.876, 5.536], [-4.863, 4.666, 5.495], [-6.49, 1.87, 5.549], [-1.625, 4.668, 5.52], [-3.246, 1.861, 5.543], [-12.93, 1.882, 7.499], [-9.711, 1.891, 7.52], [-3.251, 1.848, 7.546], [-6.503, 1.873, 7.543], [-4.86, 4.652, 7.472], [-8.094, 4.666, 7.513], [-1.635, 4.66, 7.512], [-11.322, 4.679, 7.499], [-3.27, -0.038, 8.131], [-6.464, -0.019, 8.11], [-9.704, 0.017, 8.113], [0.003, 0.001, 8.065], [-4.878, 2.811, 8.131], [-8.116, 2.819, 8.198], [-1.606, 2.78, 8.101], [-11.322, 2.821, 8.161], [-11.322, 2.867, 10.152], [-6.401, 5.563, 10.072], [-3.282, 5.513, 10.136], [-4.878, 2.8, 10.131], [-9.69, 0.038, 10.085], [-8.123, 2.856, 10.209], [-0.038, -0.013, 10.04], [-1.597, 2.757, 10.105], [-11.325, 4.731, 10.721], [-1.609, 4.636, 10.606], [-8.079, 4.75, 10.765], [-4.886, 4.632, 10.954], [-3.286, 1.832, 10.654], [-6.464, 1.848, 10.726], [-9.729, 1.875, 10.896], [-12.938, 1.85, 10.791], [-11.534, 0.858, 12.852], [-2.438, 1.364, 13.056], [-7.531, 0.91, 12.924], [-5.069, 4.146, 13.738], [-0.945, 3.777, 13.93], [-9.565, 3.718, 14.132], [-11.751, 2.343, 15.141], [-11.67, -0.494, 15.288], [-3.237, 2.624, 15.217], [-7.59, 2.337, 15.299], [-2.994, -0.224, 15.102], [-7.237, -0.494, 15.161], [-0.874, 0.926, 16.437], [-5.269, 1.156, 16.356], [-9.566, 0.857, 16.462], [-3.118, 3.9, 17.581], [-7.386, 3.791, 17.596], [-11.689, 3.662, 17.621], [-5.252, 2.515, 18.859], [-9.571, 2.227, 18.765], [-0.858, 2.388, 18.844], [-5.146, -0.287, 18.692], [-9.547, -0.579, 18.855], [-0.988, -0.428, 18.779], [-3.065, 1.166, 19.83], [-7.361, 0.948, 19.989], [-11.731, 0.835, 20.02], [-5.108, 3.997, 21.222], [-9.558, 3.484, 21.194], [-1.063, 3.924, 21.26], [-7.43, 2.238, 22.385], [-11.658, 2.189, 22.358], [-3.056, 2.972, 23.19], [-7.4, -0.576, 22.305], [-11.746, -0.63, 22.417], [-3.083, -0.055, 22.187]]}}], "notes_on_the_results": {"notes": ["at electron barriers under 0.37 eV the Fermi level is inside r²SCAN's own conduction band, whose electrons may hold the barrier up", "the search could add or remove atoms at the chemical potentials given, as if from a reservoir, and the interface energy includes what that gained; had the two crystals been their only source, with pure elements left over, the same cells would give 1.32 J/m², or less if those elements reacted in turn"]}, "run_times": ["structure search with the learned potential PET-MAD, 2 runs (170 to 191 atoms): 743 s each on 16 vCPUs (AMD EPYC).", "r²SCAN relaxation in our DFT code, 2 runs (170 to 191 atoms): 162 to 449 s each on 16 vCPUs (AMD EPYC, Intel Xeon).", "r²SCAN single point in our DFT code (170 atoms): 1,384 s on 16 vCPUs (Intel Xeon).", "r²SCAN single point in our DFT code (191 atoms): 380 s on 16 vCPUs (Intel Xeon)."]}